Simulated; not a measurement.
{"formula": "Ni3CrSe4", "space_group": "P-43m", "property": "Bader charges", "method": {"name": "r²SCAN, with Bader's analysis of the density", "program": "our DFT code", "known_error": "In our tests on over 100 crystals, our DFT code's and VASP's mean charges of an element differed by 0.01 e in the median, and by about 0.3 e at most, in perchlorates, where our DFT code's match a calculation with all the electrons."}, "notes": ["A Bader charge is not an oxidation state: in a salt it's usually smaller, and in an alloy it also counts how the atoms share the space.", "Our own script averages the atoms' charges, and gives any maximum of the density on a bond between two like atoms of a non-metal or metalloid to those atoms.", "Electrons between the atoms, as in an electride, count as an atom's unless the density has a maximum there.", "The remaining notes are on the crystal's structure and ground state.", "Without a U, r²SCAN can turn an insulating sulfide or selenide with moments into a metal, as r²SCAN did GaV₄S₈ in our tests, though most such metals had no gap in HSE06 either.", "r²SCAN can give a metal moments that are too large, or that the real one lacks, and can choose the wrong order."], "values": {"mean_charges_e": {"Ni": 0.35, "Cr": 1.02, "Se": -0.52}, "mean_basin_volumes_Å3": {"Ni": 13.5, "Cr": 10.4, "Se": 26.4}}, "structure": {"cell": {"a": 5.392}, "sites": [["Ni", "3c", 0, 0.5, 0.5], ["Cr", "1b", 0.5, 0.5, 0.5], ["Se", "4e", 0.2511, 0.2511, 0.2511]], "relaxed_in": "r²SCAN", "starting_structure": "a calculated one from the Open Quantum Materials Database"}, "ground_state": {"method": "r²SCAN", "program": "our DFT code", "energy_above_hull_meV_per_atom": 89, "magnetic_order": "antiferromagnetic"}, "repeats": [{"of": "Bader's analysis", "report": ["The program critic2 divided VASP's r²SCAN density of our DFT code's structure among the atoms by Bader's method.", "Bader charges, in e, as each element's mean: Ni +0.35, Cr +1.01 and Se −0.51."]}], "run_times": {"this_property": ["Our DFT code, r²SCAN single point with Bader charges (16 atoms, 432 k-points, spin-polarised): 1.9 min on 16 vCPUs (AMD EPYC)."]}}